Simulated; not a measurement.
{"formula": "YZrCu2Ga2", "space_group": "P-6m2", "property": "relaxed structure and formation energy", "method": {"name": "r²SCAN", "program": "dft", "known_error": "On alloys and other crystals with few anions or none in our tests, it missed measured formation enthalpies by 0.05 eV per atom and volumes by 1.5% on average. Its competing phases and elements may have used any of our builds. Put on one zero, their energies agreed within 0.13 meV per atom in nine of ten, but about one magnetic run in fifty ended in another state."}, "notes": ["The hull is built from a list of measured and predicted phases of these elements, in the same method. Most of those were relaxed by a learned potential and then loosely by DFT, which in a few left the potential's cell as it was.", "In our tests the cohesive energies of 22 transition metals missed by 0.4 eV per atom on average, and a compound carries its elements' errors in proportion.", "The states at the Fermi level are averaged over about 0.1 eV.", "Our list of phases has no other structure of this formula, so none was compared."], "caution": "Some of these results are doubtful; see the notes after them.", "structure": {"cell": {"a": 4.246, "c": 6.876}, "sites": [["Y", "1a", 0, 0, 0], ["Zr", "1b", 0, 0, 0.5], ["Cu", "2h", "1/3", "2/3", 0.2972], ["Ga", "2i", "2/3", "1/3", 0.2746]], "relaxed_in": "r²SCAN", "before_relaxation": {"source": "a calculated one from the Open Quantum Materials Database", "space_group": "P-6m2", "cell": {"a": 4.301, "c": 6.774}, "sites": [["Y", "1a", 0, 0, 0], ["Zr", "1b", 0, 0, 0.5], ["Cu", "2h", "1/3", "2/3", 0.2812], ["Ga", "2i", "2/3", "1/3", 0.2791]]}}, "values": {"formation_energy_eV_per_atom": -0.547, "energy_above_hull_meV_per_atom": 0, "cohesive_energy_eV_per_atom": 4.43, "band_gap_eV": 0.0, "states_at_fermi_level_per_eV_per_atom": 0.38, "unenhanced_sommerfeld_coefficient_mJ_per_K2_per_mol_of_atoms": 0.9, "density_g_per_cm3": 6.91, "volume_Å3_per_atom": 17.89, "magnetic_order": "ferromagnetic", "kind_of_order_is_decided_in_this_method": true, "net_moment_μB_per_formula_unit": 0.71, "dimensions_of_bonding": 3, "is_polar": false, "nearest_neighbours_Å": {"Cu–Ga": 2.46, "Zr–Cu": 2.82, "Y–Ga": 3.09}, "neighbours": {"Y": "6 Ga at 3.09 Å, 6 Cu at 3.19 Å and 2 Zr at 3.44 Å", "Zr": "6 Cu at 2.82 Å, 6 Ga at 2.90 Å and 2 Y at 3.44 Å", "Cu": "3 Ga at 2.46 Å, 1 Cu at 2.79 Å, 3 Zr at 2.82 Å and 3 Y at 3.19 Å", "Ga": "3 Cu at 2.46 Å, 3 Zr at 2.90 Å, 3 Y at 3.09 Å and 1 Ga at 3.10 Å"}, "lowest_mixture_of_other_formulas": [{"formula": "YCuGa", "space_group": "Pnma", "share_of_atoms": 0.5, "formation_energy_eV_per_atom": -0.58, "structure_is_from": "Alexandria"}, {"formula": "ZrCuGa", "space_group": "P-6m2", "share_of_atoms": 0.5, "formation_energy_eV_per_atom": -0.512, "structure_is_by_analogy": true}], "energy_above_that_mixture_meV_per_atom": -1}, "notes_on_the_results": {"notes": ["DFT reaches this structure both by itself and after a learned potential has taken the relaxation's first steps. No distortion of lower symmetry was looked for, except any that an order of spins or orbitals brings, so the crystal may be unstable against one.", "The formation energy is relative to hcp Y (ferromagnetic in r²SCAN, unlike the real metal; the moments lower that metal by about 40 meV per Y atom), ω-Zr (lower in r²SCAN than its usual form), fcc Cu and α-Ga.", "DFT often gives a metal weak moments that the real one lacks, so this one's may not be real."]}, "run_times": {"relaxation_and_ground_state": ["The learned potential PET-MAD, first guess at the structure, which DFT may not use (6 atoms): 12 s on 4 vCPUs (Intel Xeon).", "r²SCAN single point, 11 runs: from 9 s (6 atoms, 405 k-points, light settings) to 40 s (12 atoms, 243 k-points, spin-polarised, light settings) on 4 vCPUs (AMD EPYC), summing to 3.4 min.", "r²SCAN single point, 2 runs (12 atoms, spin-polarised, light settings): 28 s (250 k-points) and 30 s (300 k-points) on 16 vCPUs (AMD EPYC).", "r²SCAN relaxation (6 atoms, 486 k-points, spin-polarised, 9 steps): 23 s on 16 vCPUs (AMD EPYC).", "r²SCAN relaxation (6 atoms, 196 k-points, spin-polarised, 5 steps): 23 s on 4 vCPUs (AMD EPYC).", "r²SCAN single point with band energies (6 atoms, 1,008 k-points, bands at 188 k-points, spin-polarised): 17 s on 16 vCPUs (AMD EPYC).", "Together these used 42 vCPU-minutes."]}}